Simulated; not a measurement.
{"material": "amorphous Fe₄₀Ni₄₀B₂₀", "nominal_atomic_percent": {"B": 20.0, "Fe": 40.0, "Ni": 40.0}, "how_its_cells_were_made": "The learned potential PET-OMat-S 1.0 cooled 4 melts of about 100 atoms (starting temperature 2600 to 2800 K) at 72 to 77 K/ps, with its pressure corrected to DFT's, to 45% of their starting temperature, and then to 300 K in a few ps. VASP, in r²SCAN at one k-point, with collinear spin from a ferromagnetic start, then relaxed each glass's atoms and volume at 0 K. So fast a quench leaves more disorder than a real glass has, and the composition may really crystallise or unmix.", "cell": "Number 4 of 4. One cell's values scatter about the glass's.", "atoms_in_the_cell": {"B": 20, "Fe": 40, "Ni": 40}, "structure": {"method": "A learned potential's quench, relaxed in r²SCAN by VASP.", "cubic_cell_side_angstrom": 10.048, "positions_angstrom": {"B": [[0.41, 8.25, 9.88], [7.2, 6.61, 1.26], [0.83, 6.56, 6.04], [2.62, 3.83, 6.09], [2.26, 3.86, 9.05], [3.54, 1.42, 4.14], [7.81, 3.56, 9.15], [7.71, 0.71, 3.85], [7.24, 8.65, 7.15], [0.25, 0.27, 2.55], [9.85, 5.17, 2.09], [5.23, 0.07, 9.23], [6.19, 6.59, 2.73], [6.3, 0.04, 3.03], [3.36, 8.25, 4.0], [9.19, 3.48, 2.64], [0.37, 0.59, 5.58], [3.57, 5.33, 6.21], [3.49, 7.44, 9.27], [2.35, 8.43, 2.56]], "Fe": [[2.45, 2.18, 2.47], [5.86, 2.15, 9.21], [5.53, 8.22, 3.87], [0.39, 4.37, 6.0], [4.12, 9.94, 2.78], [1.71, 2.31, 4.98], [1.81, 0.01, 4.07], [7.6, 1.86, 5.53], [7.2, 6.51, 7.39], [6.04, 7.96, 8.98], [7.96, 4.26, 6.94], [9.37, 9.34, 4.24], [8.58, 7.59, 5.73], [7.93, 5.74, 9.57], [4.45, 6.14, 4.38], [7.46, 9.93, 9.1], [5.27, 6.11, 0.44], [4.87, 2.44, 2.41], [5.98, 4.67, 8.61], [6.18, 8.43, 1.55], [4.14, 8.91, 0.47], [2.96, 7.53, 6.02], [4.0, 7.11, 2.23], [8.23, 10.03, 2.04], [6.33, 3.76, 4.46], [5.57, 5.09, 6.25], [9.63, 6.05, 4.07], [3.78, 1.19, 0.54], [8.97, 8.11, 8.39], [1.33, 4.07, 0.92], [7.38, 2.44, 2.64], [3.76, 1.39, 8.31], [0.31, 6.1, 9.96], [0.13, 0.94, 8.23], [1.28, 7.66, 4.29], [0.6, 8.67, 6.43], [3.89, 3.6, 4.4], [1.52, 6.2, 2.35], [2.21, 0.26, 6.72], [5.9, 0.31, 7.15]], "Ni": [[1.99, 9.72, 9.14], [8.98, 4.0, 0.73], [8.65, 10.02, 6.72], [9.65, 6.02, 7.54], [4.32, 6.38, 7.88], [7.92, 1.99, 7.93], [3.81, 1.95, 6.1], [5.57, 1.34, 4.44], [0.1, 2.0, 1.59], [4.1, 9.64, 5.36], [7.83, 5.14, 2.54], [2.1, 7.75, 0.64], [5.89, 2.79, 6.82], [9.86, 3.68, 8.57], [5.59, 7.77, 6.26], [8.09, 1.83, 0.3], [6.52, 3.79, 0.73], [8.66, 3.88, 4.56], [1.77, 2.68, 7.47], [8.0, 7.64, 3.04], [9.82, 10.04, 0.26], [1.97, 5.29, 7.52], [3.97, 8.91, 7.91], [6.97, 9.45, 5.14], [3.99, 3.55, 0.27], [6.04, 0.7, 1.06], [0.22, 8.33, 2.08], [2.12, 5.42, 4.78], [2.88, 5.62, 9.92], [5.39, 4.79, 2.55], [9.69, 2.28, 6.34], [3.14, 4.61, 2.37], [1.62, 7.51, 8.28], [0.91, 3.9, 3.37], [7.03, 6.11, 4.68], [9.61, 1.68, 3.9], [3.89, 3.88, 7.77], [1.9, 0.05, 1.48], [1.67, 2.05, 9.79], [8.4, 8.03, 0.57]]}}, "density": {"method": "The volume that VASP's r²SCAN gave after the learned potential's quench.", "known_error": "Against 31 measured amorphous metals it was 3% high on average, and its root-mean-square error in a change was 9%.", "g_per_cm3": 7.85}}